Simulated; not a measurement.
{"formula": "La2Ni4Zn5", "space_group": "Fmmm", "property": "optical response and colour of a metal", "method": {"name": "r²SCAN", "program": "dft", "known_error": "In our tests on 21 metals, its reflectance near 633 nm missed the measured one by 4 percentage points in the median, but by 19 to 28 in copper, TiN and AuAl₂, and in an earlier test by 38 in VN."}, "notes": ["The spectrum is that of independent particles, without local fields or spin–orbit coupling. The free electrons' damping isn't calculated, but taken as 0.1 eV. The transitions between bands are smeared by 0.1 eV, and their lifetimes, which would smooth peaks and dips, are left out.", "A reflectance is a flat surface's at normal incidence, and the colour is that of its mirror reflection in daylight. They and ε are means over polarisations. The film is free-standing and has that mean ε, and the sunlight is AM1.5G. The sphere is far smaller than the wavelength, and a value for a range is a mean over photon energy. The dip is the lowest clear local minimum from 390 to 750 nm, and its place is only rough.", "r²SCAN misplaces the f levels of La, so the transitions from or to them are unreliable.", "The lowest plasmon is taken as the first energy at which ε₁ rises through zero with an ε₂ under 2, or under 5 if that zero is sharp. The strongest peak of energy loss can lie far higher. Over 8 eV ε₁ often grazes zero, so the plasmon can be many eV wide, and another zero could have counted. Its energy hasn't been tested against measurement."], "values": {"unscreened_plasma_energy_of_free_electrons_eV": 3.07, "least_unscreened_plasma_energy_over_polarisations_eV": 2.92, "polarisation_of_plasmon_and_onset": "along c", "lowest_plasmon_eV": 12.16, "interband_onset_eV": null, "reflectance_percent": {"450 nm": 53, "550 nm": 50, "633 nm": 54, "650 nm": 55}, "permittivity_at_633_nm": {"ε1": -3.1, "ε2": 15}, "dip_in_reflectance": {"wavelength_nm": 570, "reflectance_percent": 49}, "interband_ε2": {"0.5 eV": 97, "0.75 eV": 47, "1 eV": 39, "1.25 eV": 26, "1.5 eV": 22, "2 eV": 15, "3 eV": 12, "5 eV": 5.6}, "plasmonic_quality_−ε1/ε2_at_633_nm": 0.2, "colour_CIELAB": {"L*": 77, "a*": 1, "b*": -2, "C*": 2}, "sunlight_absorbed_by_an_opaque_piece_percent": 40, "daylight_through_a_10_nm_film_percent": 28, "width_of_hyperbolic_range_eV": 0.0, "absorption_of_a_small_sphere_in_water_um2_per_um3": {"400 to 700 nm": 17, "700 to 1350 nm": 5.6}, "mean_interband_ε2_from_800_to_2500_nm": 41}, "structure": {"cell": {"a": 5.11, "b": 9.269, "c": 15.572}, "sites": [["La", "8i", 0, 0, 0.3564], ["Ni", "16m", 0, 0.1557, 0.1266], ["Zn", "4a", 0, 0, 0], ["Zn", "8e", 0.25, 0.25, 0], ["Zn", "8f", 0.25, 0.25, 0.25]], "relaxed_in": "r²SCAN", "starting_structure": "a calculated one from the Alexandria database"}, "ground_state": {"method": "r²SCAN", "program": "dft", "energy_above_hull_meV_per_atom": 51, "magnetic_order": "none"}, "notes_on_the_results": {"notes": ["The free electrons' plasma energy is 3.07 eV (2.9 along a, 3.0 along b and 3.3 along c). The plasmon is given for light polarised along c, where the crystal conducts best. With the transitions between bands, the lowest plasmon lies at 12.16 eV, where that polarisation's ε₁ rises through zero and ε₂, with the free electrons' part, is 0.97.", "For light polarised along c, the ε₂ of the transitions between bands is already over 1 at 0.3 eV, the lowest energy that is looked at, so no onset is given. A clear window, in which it stays under 1 just above the plasmon, is looked for only where the plasmon lies under 5 eV.", "At 633 nm, depending on the polarisation, it reflects 50% along a, 52% along b and 59% along c, a contrast of 9 points.", "The absorption of a small sphere of it in water has no strong, clear peak between 0.5 and 5 eV, but rises to 96 μm² per μm³ by 5 eV. The sphere's plasmon needs ε₁ near −3.5 and a small ε₂.", "From 1.96 eV to 3.29 eV, ε₁ is negative for one polarisation and positive for another. But to count as hyperbolic it has to be larger in size than ε₂ in both, and no such range is 0.05 eV wide. Within that stretch it comes nearest at 2.20 eV, where ε is 5.6 + 18i along a, 1.5 + 12i along b and −5.5 + 16i along c."]}, "run_times": {"this_property": ["r²SCAN single point with independent-particle optics (11 atoms, 324 k-points, 178 bands, k·p interpolation between the k-points): 5.5 min on 4 vCPUs (AMD EPYC)."]}}